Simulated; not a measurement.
{"formula": "SrTa2O6", "space_group": "Pnma", "property": "an insulator's quasiparticle gap, as photoemission measures it", "method": {"name": "G₀W₀, starting from the crystal as relaxed in r²SCAN", "program": "dft", "settings": {"start": "HSE06"}, "as_run": ["G₀W₀ from HSE06, by the DFT code, on the structure that r²SCAN relaxed in the DFT code, with the screening's full dependence on frequency and without spin–orbit coupling or phonons."], "by_quantity": ["band gap, least direct gap: G₀W₀ from HSE06"], "in_general": "One step of many-body perturbation theory corrects a starting functional's band edges for screened exchange and correlation. Excitons, phonons and spin–orbit coupling, which usually lower absorption edges, are left out. Started from r²SCAN it averaged 0.1 eV above 24 simple solids' measured gaps, and started from HSE06 0.3, scattering by 0.2. From r²SCAN, shallow filled d levels left gaps too narrow, by 1.4 eV in CuCl and 0.5 in ZnO, probably partly because our basis is incomplete. The DFT code calculates the quasiparticle levels. Our own scripts extrapolate them in plane waves and k-points, interpolate the corrections onto the crystal's denser bands, and for heavy atoms may estimate spin–orbit coupling from its effect in r²SCAN."}, "notes": ["G₀W₀ from HSE06, by the DFT code, on the structure that r²SCAN relaxed in the DFT code, with the screening's full dependence on frequency and without spin–orbit coupling or phonons."], "structure": {"cell": {"a": 11.044, "b": 7.638, "c": 5.625}, "sites": [["Sr", "4c", 0.0394, 0.25, 0.0378], ["Ta", "8d", 0.1426, 0.5043, 0.5354], ["O", "4c", 0.1461, 0.25, 0.4695], ["O", "4c", 0.3702, 0.25, 0.1384], ["O", "8d", 0.0242, 0.5337, 0.2819], ["O", "8d", 0.2134, 0.0489, 0.859]], "relaxed_in": "r²SCAN", "starting_structure": "a measured one from the Crystallography Open Database"}, "values": {"band_gap_by_G₀W₀_from_HSE06_in_eV": 5.68, "least_direct_gap_by_G₀W₀_from_HSE06_in_eV": 5.68, "excess_of_the_least_direct_gap_over_the_band_gap_by_G₀W₀_from_HSE06_in_eV": 0}, "notes_on_the_results": {"notes": ["Band gap by G₀W₀: 5.68 eV, direct, at Γ. Other k-points, in another valley or along a flat band, lie so near an edge in energy that whether the gap is direct is too close to tell. Taken at face value, the valence band is 0.02 eV lower at a point near k = (0.33, 0.17, 0.08) than at Γ. Here k is in the reciprocal axes of the conventional cell.", "In HSE06, G₀W₀'s two edge states lie 4.86 eV apart. With bare exact exchange in place of HSE06's exchange and correlation they would lie 13.9 eV apart, so screening takes back 8.3 eV. The quasiparticles' weights Z are 0.78 at the top and 0.83 at the bottom.", "Convergence: 16 k-points, with the screening and the empty bands cut off at 100 eV, give an unconverged 5.34 eV. Extrapolating the mesh, from 8 and 16 points, changes that by 0.00 eV. Extrapolating the basis, by runs with harder PAW files and cutoffs of up to 260 eV on a coarser mesh, from r²SCAN, and by a remainder that is fitted to higher cutoffs in small cells, changes it by +0.35 eV. The numerical error is about ±0.08 eV, mostly from the basis.", "Spin–orbit coupling narrows r²SCAN's gap by 0.03 eV."], "on_the_method": {"caveats": ["The numerical error is about ±0.08 eV, mostly from the basis."], "uncertainty_of_the_calculation": {"band gap": "0.08 eV"}}}, "run_times": {"this_calculation": ["G₀W₀@HSE06 quasiparticle energies with their ground state (36 atoms, 8 k-points, 1,221 bands, 100 eV screening cutoff): 67 s on 16 vCPUs (AMD EPYC).", "G₀W₀@HSE06 quasiparticle energies with their ground state (36 atoms, 16 k-points, 1,221 bands, 100 eV screening cutoff): 1.9 min on 60 vCPUs (AMD EPYC).", "G₀W₀@r²SCAN quasiparticle energies with their ground state, 2 runs (36 atoms, 2 k-points): 45 s (1,221 bands, 100 eV screening cutoff) and 84 s (1,359 bands, 105 eV screening cutoff) on 4 vCPUs (AMD EPYC).", "G₀W₀@r²SCAN quasiparticle energies with their ground state (36 atoms, 2 k-points, 2,484 bands, 165 eV screening cutoff): 4.0 min on 16 vCPUs (Intel Xeon).", "G₀W₀@r²SCAN quasiparticle energies with their ground state (36 atoms, 2 k-points, 4,717 bands, 260 eV screening cutoff): 3.9 min on 60 vCPUs (AMD EPYC).", "r²SCAN single point with band energies (36 atoms, 24 k-points, bands at 2 k-points): 19 s on 4 vCPUs (AMD EPYC).", "r²SCAN+SOC single point with band energies (36 atoms, 24 k-points, with a search for the band edges over many further k-points): 36 s on 16 vCPUs (AMD EPYC).", "Together these used 7.5 vCPU-hours."]}}